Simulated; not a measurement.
{"material": "amorphous Zn₀.₉Hf₀.₁O₁.₁ on GaN", "family": "amorphous insulators on GaN and silicon carbide", "design": {"channel": "GaN", "host": "Zn", "guest": "Hf", "share": 0.1, "nitrogen": 0}, "what": "one periodic stack of amorphous Zn₀.₉Hf₀.₁O₁.₁ and GaN(0001), with two interfaces", "formula": "Ga120Hf7Zn60H18N120O83", "method": "Quenched from the melt with the learned potential PET-MAD, and partly relaxed in r²SCAN with the channel's inner planes held. The barriers use this stack's line-up, HSE06 edges for the channel, and dielectric-dependent PBE0 edges for the vibrating glass. The channel is two mirrored halves, whose backs are capped with hydrogen and face each other across a gap.", "check_against_measurements": {"summary": "Barriers for holes were compared with 18 photoemission values from three groups, mostly of simple oxides on GaN. A change of insulator within one group's values was 0.63 eV off, against 1.03 eV for predicting no change, but among the metal oxides alone it was hardly better than predicting no change. Barriers for electrons failed the same check (1.6 eV off, no better than no change), and oxynitrides, the interface's own dipole and the other properties are unchecked.", "properties": {"barrier for holes": {"bar": "missed, with an error in a change of 0.63 eV, where 0.5 was allowed and predicting no change gives 1.03", "least_change_taken_as_resolved": "0.65 eV"}}, "failed": {"barrier for electrons": "an error in a change of 1.63 eV, against a bar of 0.50 and 1.60 for predicting no change"}}, "known_limit": "Against 12 measured cases on GaN and SiC, ten of this method's conduction edges were within about 0.8 eV, as often high as low. MgO's was about 3 eV too low, and that of an oxide of Al and Ti 1.5 eV too high. So a change in the barrier for electrons between insulators was no better than predicting none.", "caveats": ["By our own rule, a cell is partly crystallised if its cations' strongest Bragg peak is over half a perfect crystal's. Glassy ones have 0.15 to 0.4 of it, and some lie between.", "The hybrid's gaps of these glasses can miss those of real films by about 2 eV either way. Silica's is 9.9 eV against a measured 8.9 (Afanas'ev and Stesmans, 2000), and MgO's barriers on GaN are 2.3 eV for holes and 0.1 for electrons, against a measured 1.2 and 2.8 (Supardan and colleagues, 2019)."], "against_photoemission": "This very pair wasn't compared. In the check's ZnO on GaN, the barrier for holes is 0.71 eV below one group's measured value. This design may miss by another amount.", "quench_ps": 13.8, "partly_crystallised": false, "strongest_bragg_peak_of_the_cations": 0.216, "barriers_ev": {"electrons": -0.801, "holes": 1.027}, "r2scan_gap_at_one_k_point_ev": 1.839, "largest_force_left_ev_angstrom": 0.102, "structure_from_learned_potential": {"lattice_angstrom": [[9.567, 5.524, 0.0], [-9.567, 5.524, 0.0], [0.0, 0.0, 51.091]], "sites_fractional": [["Ga", 0.0027, 0.5012, 0.5487], ["Ga", 0.1682, 0.8389, 0.5489], ["Ga", 0.0016, 0.0023, 0.5492], ["Ga", 0.1685, 0.3365, 0.55], ["Ga", 0.3381, 0.6701, 0.5484], ["Ga", 0.3358, 0.1705, 0.5494], ["Ga", 0.5038, 0.5017, 0.5496], ["Ga", 0.6688, 0.8344, 0.5483], ["Ga", 0.502, 0.0031, 0.5493], ["Ga", 0.6684, 0.3357, 0.5489], ["Ga", 0.8352, 0.6681, 0.55], ["Ga", 0.8355, 0.1686, 0.548], ["N", 0.1695, 0.6706, 0.5368], ["N", 0.335, 0.0041, 0.5367], ["N", 0.1685, 0.1701, 0.537], ["N", 0.3361, 0.5011, 0.5372], ["N", 0.503, 0.8367, 0.5363], ["N", 0.5015, 0.3354, 0.5365], ["N", 0.6689, 0.6669, 0.5366], ["N", 0.8354, 0.0011, 0.5363], ["N", 0.6686, 0.1696, 0.5363], ["N", 0.8362, 0.5025, 0.5369], ["N", 0.9998, 0.8348, 0.5369], ["N", 0.0038, 0.336, 0.5364], ["Ga", 0.167, 0.6673, 0.4985], ["Ga", 0.3337, 0.0007, 0.4985], ["Ga", 0.167, 0.1673, 0.4987], ["Ga", 0.3337, 0.4997, 0.4987], ["Ga", 0.5005, 0.834, 0.4983], ["Ga", 0.5001, 0.3335, 0.4984], ["Ga", 0.667, 0.6664, 0.4985], ["Ga", 0.8337, 0.0, 0.4982], ["Ga", 0.6667, 0.167, 0.4983], ["Ga", 0.8337, 0.5005, 0.4986], ["Ga", 0.9997, 0.8333, 0.4986], ["Ga", 0.0009, 0.3338, 0.4983], ["N", 0.0, 0.5, 0.4858], ["N", 0.1667, 0.8333, 0.4858], ["N", 0.0, 0.0, 0.4858], ["N", 0.1667, 0.3333, 0.4858], ["N", 0.3333, 0.6667, 0.4858], ["N", 0.3333, 0.1667, 0.4858], ["N", 0.5, 0.5, 0.4858], ["N", 0.6667, 0.8333, 0.4858], ["N", 0.5, 0.0, 0.4858], ["N", 0.6667, 0.3333, 0.4858], ["N", 0.8333, 0.6667, 0.4858], ["N", 0.8333, 0.1667, 0.4858], ["Ga", 0.0, 0.5, 0.4475], ["Ga", 0.1667, 0.8333, 0.4475], ["Ga", 0.0, 0.0, 0.4475], ["Ga", 0.1667, 0.3333, 0.4475], ["Ga", 0.3333, 0.6667, 0.4475], ["Ga", 0.3333, 0.1667, 0.4475], ["Ga", 0.5, 0.5, 0.4475], ["Ga", 0.6667, 0.8333, 0.4475], ["Ga", 0.5, 0.0, 0.4475], ["Ga", 0.6667, 0.3333, 0.4475], ["Ga", 0.8333, 0.6667, 0.4475], ["Ga", 0.8333, 0.1667, 0.4475], ["N", 0.1667, 0.6667, 0.435], ["N", 0.3333, 1.0, 0.435], ["N", 0.1667, 0.1667, 0.435], ["N", 0.3333, 0.5, 0.435], ["N", 0.5, 0.8333, 0.435], ["N", 0.5, 0.3333, 0.435], ["N", 0.6667, 0.6667, 0.435], ["N", 0.8333, 1.0, 0.435], ["N", 0.6667, 0.1667, 0.435], ["N", 0.8333, 0.5, 0.435], ["N", 0.0, 0.8333, 0.435], ["N", 1.0, 0.3333, 0.435], ["Ga", 0.1667, 0.6667, 0.3967], ["Ga", 0.3333, 1.0, 0.3967], ["Ga", 0.1667, 0.1667, 0.3967], ["Ga", 0.3333, 0.5, 0.3967], ["Ga", 0.5, 0.8333, 0.3967], ["Ga", 0.5, 0.3333, 0.3967], ["Ga", 0.6667, 0.6667, 0.3967], ["Ga", 0.8333, 1.0, 0.3967], ["Ga", 0.6667, 0.1667, 0.3967], ["Ga", 0.8333, 0.5, 0.3967], ["Ga", 0.0, 0.8333, 0.3967], ["Ga", 1.0, 0.3333, 0.3967], ["N", 0.0, 0.5, 0.3841], ["N", 0.1667, 0.8333, 0.3841], ["N", 0.0, 0.0, 0.3841], ["N", 0.1667, 0.3333, 0.3841], ["N", 0.3333, 0.6667, 0.3841], ["N", 0.3333, 0.1667, 0.3841], ["N", 0.5, 0.5, 0.3841], ["N", 0.6667, 0.8333, 0.3841], ["N", 0.5, 0.0, 0.3841], ["N", 0.6667, 0.3333, 0.3841], ["N", 0.8333, 0.6667, 0.3841], ["N", 0.8333, 0.1667, 0.3841], ["Ga", 0.0, 0.5, 0.3458], ["Ga", 0.1667, 0.8333, 0.3458], ["Ga", 0.0, 0.0, 0.3458], ["Ga", 0.1667, 0.3333, 0.3458], ["Ga", 0.3333, 0.6667, 0.3458], ["Ga", 0.3333, 0.1667, 0.3458], ["Ga", 0.5, 0.5, 0.3458], ["Ga", 0.6667, 0.8333, 0.3458], ["Ga", 0.5, 0.0, 0.3458], ["Ga", 0.6667, 0.3333, 0.3458], ["Ga", 0.8333, 0.6667, 0.3458], ["Ga", 0.8333, 0.1667, 0.3458], ["N", 0.1667, 0.6667, 0.3333], ["N", 0.3333, 1.0, 0.3333], ["N", 0.1667, 0.1667, 0.3333], ["N", 0.3333, 0.5, 0.3333], ["N", 0.5, 0.8333, 0.3333], ["N", 0.5, 0.3333, 0.3333], ["N", 0.6667, 0.6667, 0.3333], ["N", 0.8333, 1.0, 0.3333], ["N", 0.6667, 0.1667, 0.3333], ["N", 0.8333, 0.5, 0.3333], ["N", 0.0, 0.8333, 0.3333], ["N", 1.0, 0.3333, 0.3333], ["H", 0.3333, 1.0, 0.3133], ["H", 0.1667, 0.1667, 0.3133], ["H", 0.3333, 0.5, 0.3133], ["H", 0.5, 0.8333, 0.3133], ["H", 0.6667, 0.6667, 0.3133], ["H", 0.6667, 0.1667, 0.3133], ["H", 0.8333, 0.5, 0.3133], ["H", 0.0, 0.8333, 0.3133], ["H", 1.0, 0.3333, 0.3133], ["Ga", 0.9812, 0.487, 0.001], ["Ga", 0.169, 0.8294, 0.9992], ["Ga", 0.0013, 0.9995, 0.999], ["Ga", 0.1675, 0.3303, 0.9988], ["Ga", 0.3288, 0.6605, 0.9995], ["Ga", 0.3349, 0.1594, 0.0012], ["Ga", 0.495, 0.4947, 0.9997], ["Ga", 0.6621, 0.8347, 0.9982], ["Ga", 0.4985, 0.9996, 0.002], ["Ga", 0.6852, 0.3391, 0.001], ["Ga", 0.8351, 0.6715, 0.0018], ["Ga", 0.8306, 0.1664, 0.9964], ["N", 0.1577, 0.656, 0.0112], ["N", 0.3304, 0.9931, 0.0139], ["N", 0.1688, 0.165, 0.0124], ["N", 0.3314, 0.496, 0.0125], ["N", 0.4953, 0.8288, 0.0123], ["N", 0.5071, 0.3318, 0.011], ["N", 0.6619, 0.6669, 0.0113], ["N", 0.8314, 0.9993, 0.0112], ["N", 0.6692, 0.1657, 0.0128], ["N", 0.8325, 0.5097, 0.0159], ["N", 0.0052, 0.8359, 0.0123], ["N", 0.9988, 0.3277, 0.0114], ["Ga", 0.1653, 0.6653, 0.0502], ["Ga", 0.3326, 0.9988, 0.0514], ["Ga", 0.1664, 0.1663, 0.0505], ["Ga", 0.3327, 0.4992, 0.0506], ["Ga", 0.4998, 0.8323, 0.0506], ["Ga", 0.5016, 0.3335, 0.0502], ["Ga", 0.6658, 0.6671, 0.0502], ["Ga", 0.833, 0.0003, 0.0497], ["Ga", 0.6681, 0.1667, 0.0508], ["Ga", 0.8334, 0.5013, 0.0526], ["Ga", 0.0015, 0.8344, 0.0506], ["Ga", 0.9997, 0.3315, 0.05], ["N", 0.0, 0.5, 0.0634], ["N", 0.1667, 0.8333, 0.0634], ["N", 0.0, 0.0, 0.0634], ["N", 0.1667, 0.3333, 0.0634], ["N", 0.3333, 0.6667, 0.0634], ["N", 0.3333, 0.1667, 0.0634], ["N", 0.5, 0.5, 0.0634], ["N", 0.6667, 0.8333, 0.0634], ["N", 0.5, 0.0, 0.0634], ["N", 0.6667, 0.3333, 0.0634], ["N", 0.8333, 0.6667, 0.0634], ["N", 0.8333, 0.1667, 0.0634], ["Ga", 0.0, 0.5, 0.1017], ["Ga", 0.1667, 0.8333, 0.1017], ["Ga", 0.0, 0.0, 0.1017], ["Ga", 0.1667, 0.3333, 0.1017], ["Ga", 0.3333, 0.6667, 0.1017], ["Ga", 0.3333, 0.1667, 0.1017], ["Ga", 0.5, 0.5, 0.1017], ["Ga", 0.6667, 0.8333, 0.1017], ["Ga", 0.5, 0.0, 0.1017], ["Ga", 0.6667, 0.3333, 0.1017], ["Ga", 0.8333, 0.6667, 0.1017], ["Ga", 0.8333, 0.1667, 0.1017], ["N", 0.1667, 0.6667, 0.1142], ["N", 0.3333, 1.0, 0.1142], ["N", 0.1667, 0.1667, 0.1142], ["N", 0.3333, 0.5, 0.1142], ["N", 0.5, 0.8333, 0.1142], ["N", 0.5, 0.3333, 0.1142], ["N", 0.6667, 0.6667, 0.1142], ["N", 0.8333, 1.0, 0.1142], ["N", 0.6667, 0.1667, 0.1142], ["N", 0.8333, 0.5, 0.1142], ["N", 0.0, 0.8333, 0.1142], ["N", 1.0, 0.3333, 0.1142], ["Ga", 0.1667, 0.6667, 0.1525], ["Ga", 0.3333, 1.0, 0.1525], ["Ga", 0.1667, 0.1667, 0.1525], ["Ga", 0.3333, 0.5, 0.1525], ["Ga", 0.5, 0.8333, 0.1525], ["Ga", 0.5, 0.3333, 0.1525], ["Ga", 0.6667, 0.6667, 0.1525], ["Ga", 0.8333, 1.0, 0.1525], ["Ga", 0.6667, 0.1667, 0.1525], ["Ga", 0.8333, 0.5, 0.1525], ["Ga", 0.0, 0.8333, 0.1525], ["Ga", 1.0, 0.3333, 0.1525], ["N", 0.0, 0.5, 0.165], ["N", 0.1667, 0.8333, 0.165], ["N", 0.0, 0.0, 0.165], ["N", 0.1667, 0.3333, 0.165], ["N", 0.3333, 0.6667, 0.165], ["N", 0.3333, 0.1667, 0.165], ["N", 0.5, 0.5, 0.165], ["N", 0.6667, 0.8333, 0.165], ["N", 0.5, 0.0, 0.165], ["N", 0.6667, 0.3333, 0.165], ["N", 0.8333, 0.6667, 0.165], ["N", 0.8333, 0.1667, 0.165], ["Ga", 0.0, 0.5, 0.2033], ["Ga", 0.1667, 0.8333, 0.2033], ["Ga", 0.0, 0.0, 0.2033], ["Ga", 0.1667, 0.3333, 0.2033], ["Ga", 0.3333, 0.6667, 0.2033], ["Ga", 0.3333, 0.1667, 0.2033], ["Ga", 0.5, 0.5, 0.2033], ["Ga", 0.6667, 0.8333, 0.2033], ["Ga", 0.5, 0.0, 0.2033], ["Ga", 0.6667, 0.3333, 0.2033], ["Ga", 0.8333, 0.6667, 0.2033], ["Ga", 0.8333, 0.1667, 0.2033], ["N", 0.1667, 0.6667, 0.2159], ["N", 0.3333, 1.0, 0.2159], ["N", 0.1667, 0.1667, 0.2159], ["N", 0.3333, 0.5, 0.2159], ["N", 0.5, 0.8333, 0.2159], ["N", 0.5, 0.3333, 0.2159], ["N", 0.6667, 0.6667, 0.2159], ["N", 0.8333, 1.0, 0.2159], ["N", 0.6667, 0.1667, 0.2159], ["N", 0.8333, 0.5, 0.2159], ["N", 0.0, 0.8333, 0.2159], ["N", 1.0, 0.3333, 0.2159], ["H", 0.3333, 1.0, 0.2358], ["H", 0.1667, 0.1667, 0.2358], ["H", 0.3333, 0.5, 0.2358], ["H", 0.5, 0.8333, 0.2358], ["H", 0.6667, 0.6667, 0.2358], ["H", 0.6667, 0.1667, 0.2358], ["H", 0.8333, 0.5, 0.2358], ["H", 0.0, 0.8333, 0.2358], ["H", 1.0, 0.3333, 0.2358], ["Zn", 0.8344, 0.6631, 0.8499], ["Zn", 0.874, 0.0036, 0.6548], ["Zn", 0.8528, 0.417, 0.7071], ["O", 0.192, 0.8228, 0.9628], ["Hf", 0.1568, 0.1658, 0.61], ["O", 0.0568, 0.3922, 0.8737], ["O", 0.1708, 0.3403, 0.5873], ["O", 0.2039, 0.8565, 0.9143], ["Zn", 0.7412, 0.8164, 0.8957], ["O", 0.1673, 0.8425, 0.5854], ["Zn", 0.6955, 0.0975, 0.7004], ["O", 0.6521, 0.8407, 0.961], ["Zn", 0.2008, 0.3497, 0.7485], ["Zn", 0.2581, 0.0265, 0.8383], ["O", 0.5095, 0.1745, 0.629], ["O", 0.0228, 0.0097, 0.6794], ["Zn", 0.0897, 0.4246, 0.6709], ["Zn", 0.1976, 0.1504, 0.8895], ["O", 0.3691, 0.5123, 0.7427], ["Zn", 0.5868, 0.1726, 0.8143], ["O", 0.5518, 0.1212, 0.9211], ["O", 0.09, 0.1626, 0.7375], ["O", 0.7512, 0.9931, 0.9074], ["O", 0.002, 0.6794, 0.6307], ["O", 0.9992, 0.1648, 0.6298], ["Zn", 0.0572, 0.8357, 0.8894], ["O", 0.6621, 0.3395, 0.585], ["O", 0.6193, 0.4093, 0.8781], ["Zn", 0.864, 0.5176, 0.6064], ["Zn", 0.3364, 0.8708, 0.7954], ["O", 0.0452, 0.3795, 0.7574], ["Zn", 0.1859, 0.9964, 0.6661], ["O", 0.8319, 0.6655, 0.5867], ["Zn", 0.6607, 0.5298, 0.673], ["Zn", 0.5057, 0.8433, 0.6059], ["O", 0.542, 0.8496, 0.7389], ["O", 0.0594, 0.179, 0.9106], ["Zn", 0.4035, 0.6229, 0.6566], ["Zn", 0.9166, 0.963, 0.8399], ["O", 0.3357, 0.3278, 0.6283], ["Zn", 0.1852, 0.7075, 0.6442], ["Zn", 0.6878, 0.3167, 0.752], ["O", 0.9295, 0.6254, 0.8782], ["Zn", 0.6784, 0.1695, 0.6035], ["O", 0.6556, 0.5069, 0.6316], ["O", 0.1764, 0.013, 0.6282], ["O", 0.9984, 0.4035, 0.8087], ["Zn", 0.66, 0.5476, 0.9498], ["O", 0.5115, 0.0222, 0.6837], ["O", 0.0096, 0.0121, 0.5855], ["O", 0.8383, 0.6768, 0.9654], ["Zn", 0.8393, 0.4461, 0.8135], ["O", 0.6732, 0.8278, 0.5844], ["O", 0.3375, 0.1837, 0.586], ["Zn", 0.0092, 0.8398, 0.6101], ["O", 0.3229, 0.6428, 0.9637], ["Zn", 0.0029, 0.1555, 0.9484], ["O", 0.7024, 0.4355, 0.9281], ["O", 0.7617, 0.2842, 0.8393], ["Zn", 0.1294, 0.5243, 0.7836], ["Zn", 0.1452, 0.1652, 0.7022], ["Zn", 0.9386, 0.2048, 0.733], ["O", 0.825, 0.684, 0.6906], ["Zn", 0.5007, 0.1885, 0.698], ["O", 0.3586, 0.8587, 0.6299], ["O", 0.3398, 0.6709, 0.5849], ["Hf", 0.2447, 0.6929, 0.933], ["O", 0.8292, 0.2991, 0.9022], ["Zn", 0.7267, 0.3207, 0.873], ["Zn", 0.8236, 0.005, 0.6034], ["O", 0.4351, 0.8558, 0.9268], ["O", 0.2105, 0.5426, 0.6416], ["Zn", 0.246, 0.4394, 0.8858], ["Zn", 0.7628, 0.5862, 0.9017], ["Zn", 0.0109, 0.7429, 0.9422], ["O", 0.8564, 0.8355, 0.7393], ["Zn", 0.8747, 0.8836, 0.7026], ["Zn", 0.9677, 0.6797, 0.6697], ["O", 0.3929, 0.7019, 0.6905], ["O", 0.4748, 0.4751, 0.9627], ["Zn", 0.8432, 0.3869, 0.9382], ["Zn", 0.1766, 0.6788, 0.5955], ["Zn", 0.34, 0.5121, 0.6046], ["Zn", 0.4591, 0.6227, 0.9387], ["O", 0.8189, 0.1383, 0.9592], ["O", 0.7931, 0.8007, 0.8608], ["Hf", 0.63, 0.9988, 0.939], ["Zn", 0.7842, 0.3608, 0.6565], ["O", 0.5129, 0.5026, 0.5863], ["Zn", 0.8266, 0.6605, 0.7318], ["Zn", 0.0047, 0.8096, 0.8056], ["Zn", 0.5299, 0.0218, 0.6462], ["Hf", 0.9068, 0.173, 0.8909], ["O", 0.519, 0.0142, 0.7912], ["O", 0.2869, 0.6938, 0.7808], ["O", 0.5033, 0.0164, 0.9667], ["O", 0.338, 0.1821, 0.917], ["O", 0.2952, 0.5717, 0.912], ["Zn", 0.8214, 0.8374, 0.9477], ["Zn", 0.8834, 0.2602, 0.7822], ["Zn", 0.9885, 0.3249, 0.6057], ["O", 0.867, 0.6256, 0.8159], ["Zn", 0.3612, 0.5147, 0.7059], ["O", 0.027, 0.5689, 0.9287], ["Zn", 0.4531, 0.3208, 0.8571], ["O", 0.9128, 0.1217, 0.8541], ["Zn", 0.3363, 0.9976, 0.6063], ["O", 0.905, 0.7919, 0.9156], ["O", 0.506, 0.6724, 0.6251], ["Zn", 0.999, 0.508, 0.8916], ["O", 0.8355, 0.8474, 0.6289], ["O", 0.8348, 0.3843, 0.9751], ["O", 0.0136, 0.5037, 0.5852], ["O", 0.442, 0.1781, 0.8352], ["O", 0.1683, 0.312, 0.9629], ["O", 0.5024, 0.0068, 0.5851], ["O", 0.7476, 0.9493, 0.688], ["O", 0.7273, 0.3045, 0.7872], ["O", 0.6258, 0.6557, 0.9188], ["Zn", 0.54, 0.2872, 0.9112], ["Hf", 0.5116, 0.3319, 0.6099], ["Zn", 0.3433, 0.3292, 0.666], ["O", 0.9378, 0.9376, 0.8029], ["O", 0.8133, 0.0888, 0.7626], ["O", 0.2948, 0.323, 0.8687], ["O", 0.4835, 0.5184, 0.6776], ["Zn", 0.6045, 0.021, 0.7582], ["O", 0.8122, 0.4917, 0.7368], ["Hf", 0.681, 0.682, 0.6104], ["O", 0.1189, 0.9914, 0.8647], ["O", 0.3335, 0.1362, 0.9657], ["Zn", 0.9588, 0.3045, 0.8404], ["O", 0.6732, 0.0085, 0.627], ["O", 0.8401, 0.1695, 0.5838], ["Zn", 0.3129, 0.2831, 0.9487], ["O", 0.9674, 0.5003, 0.676], ["O", 0.6678, 0.3577, 0.6834], ["Zn", 0.343, 0.8447, 0.6878], ["Zn", 0.5788, 0.8217, 0.7042], ["O", 0.9901, 0.9881, 0.963], ["O", 0.8372, 0.3415, 0.624], ["Zn", 0.8848, 0.9588, 0.7682], ["Hf", 0.3574, 0.0143, 0.9382], ["O", 0.1949, 0.8851, 0.8124], ["O", 0.1716, 0.8181, 0.6761], ["O", 0.1986, 0.3559, 0.6876], ["O", 0.3228, 0.1694, 0.6866], ["O", 0.8766, 0.2545, 0.7026], ["Zn", 0.4054, 0.6894, 0.7551], ["O", 0.5974, 0.1581, 0.7302]]}, "structure_after_r2scan": {"lattice_angstrom": [[9.567, 5.524, 0.0], [-9.567, 5.524, 0.0], [0.0, 0.0, 51.091]], "sites_fractional": [["Ga", 0.0008, 0.4991, 0.5488], ["Ga", 0.167, 0.8377, 0.5489], ["Ga", 0.0003, 0.001, 0.5493], ["Ga", 0.1672, 0.3348, 0.5503], ["Ga", 0.3367, 0.6684, 0.5487], ["Ga", 0.3343, 0.1692, 0.5495], ["Ga", 0.5024, 0.5001, 0.5499], ["Ga", 0.6674, 0.8326, 0.5485], ["Ga", 0.5006, 0.0016, 0.5495], ["Ga", 0.6668, 0.3342, 0.549], ["Ga", 0.8338, 0.6666, 0.5502], ["Ga", 0.8341, 0.1667, 0.5482], ["N", 0.1682, 0.6691, 0.5369], ["N", 0.3341, 0.003, 0.5368], ["N", 0.1673, 0.1688, 0.5371], ["N", 0.3349, 0.4997, 0.5373], ["N", 0.5018, 0.8352, 0.5365], ["N", 0.5003, 0.3342, 0.5366], ["N", 0.6677, 0.6655, 0.5368], ["N", 0.834, 0.9995, 0.5364], ["N", 0.6675, 0.1683, 0.5365], ["N", 0.8347, 0.5012, 0.537], ["N", 0.9986, 0.8336, 0.5369], ["N", 0.0025, 0.3342, 0.5366], ["Ga", 0.1669, 0.6672, 0.4986], ["Ga", 0.3337, 0.0007, 0.4986], ["Ga", 0.1669, 0.1672, 0.4987], ["Ga", 0.3336, 0.4996, 0.4988], ["Ga", 0.5004, 0.8339, 0.4984], ["Ga", 0.4999, 0.3335, 0.4985], ["Ga", 0.6669, 0.6662, 0.4986], ["Ga", 0.8336, 0.9998, 0.4983], ["Ga", 0.6665, 0.1669, 0.4984], ["Ga", 0.8334, 0.5004, 0.4986], ["Ga", 0.9994, 0.8332, 0.4986], ["Ga", 0.0008, 0.3335, 0.4984], ["N", 0.0, 0.5, 0.4858], ["N", 0.1667, 0.8333, 0.4858], ["N", 0.0, 0.0, 0.4858], ["N", 0.1667, 0.3333, 0.4858], ["N", 0.3333, 0.6667, 0.4858], ["N", 0.3333, 0.1667, 0.4858], ["N", 0.5, 0.5, 0.4858], ["N", 0.6667, 0.8333, 0.4858], ["N", 0.5, 0.0, 0.4858], ["N", 0.6667, 0.3333, 0.4858], ["N", 0.8333, 0.6667, 0.4858], ["N", 0.8333, 0.1667, 0.4858], ["Ga", 0.0, 0.5, 0.4475], ["Ga", 0.1667, 0.8333, 0.4475], ["Ga", 0.0, 0.0, 0.4475], ["Ga", 0.1667, 0.3333, 0.4475], ["Ga", 0.3333, 0.6667, 0.4475], ["Ga", 0.3333, 0.1667, 0.4475], ["Ga", 0.5, 0.5, 0.4475], ["Ga", 0.6667, 0.8333, 0.4475], ["Ga", 0.5, 0.0, 0.4475], ["Ga", 0.6667, 0.3333, 0.4475], ["Ga", 0.8333, 0.6667, 0.4475], ["Ga", 0.8333, 0.1667, 0.4475], ["N", 0.1667, 0.6667, 0.435], ["N", 0.3333, 1.0, 0.435], ["N", 0.1667, 0.1667, 0.435], ["N", 0.3333, 0.5, 0.435], ["N", 0.5, 0.8333, 0.435], ["N", 0.5, 0.3333, 0.435], ["N", 0.6667, 0.6667, 0.435], ["N", 0.8333, 1.0, 0.435], ["N", 0.6667, 0.1667, 0.435], ["N", 0.8333, 0.5, 0.435], ["N", 0.0, 0.8333, 0.435], ["N", 1.0, 0.3333, 0.435], ["Ga", 0.1667, 0.6667, 0.3967], ["Ga", 0.3333, 1.0, 0.3967], ["Ga", 0.1667, 0.1667, 0.3967], ["Ga", 0.3333, 0.5, 0.3967], ["Ga", 0.5, 0.8333, 0.3967], ["Ga", 0.5, 0.3333, 0.3967], ["Ga", 0.6667, 0.6667, 0.3967], ["Ga", 0.8333, 1.0, 0.3967], ["Ga", 0.6667, 0.1667, 0.3967], ["Ga", 0.8333, 0.5, 0.3967], ["Ga", 0.0, 0.8333, 0.3967], ["Ga", 1.0, 0.3333, 0.3967], ["N", 0.0, 0.5, 0.3841], ["N", 0.1667, 0.8333, 0.3841], ["N", 0.0, 0.0, 0.3841], ["N", 0.1667, 0.3333, 0.3841], ["N", 0.3333, 0.6667, 0.3841], ["N", 0.3333, 0.1667, 0.3841], ["N", 0.5, 0.5, 0.3841], ["N", 0.6667, 0.8333, 0.3841], ["N", 0.5, 0.0, 0.3841], ["N", 0.6667, 0.3333, 0.3841], ["N", 0.8333, 0.6667, 0.3841], ["N", 0.8333, 0.1667, 0.3841], ["Ga", 0.0, 0.5, 0.3458], ["Ga", 0.1667, 0.8333, 0.3458], ["Ga", 0.0, 0.0, 0.3458], ["Ga", 0.1667, 0.3333, 0.3458], ["Ga", 0.3333, 0.6667, 0.3458], ["Ga", 0.3333, 0.1667, 0.3458], ["Ga", 0.5, 0.5, 0.3458], ["Ga", 0.6667, 0.8333, 0.3458], ["Ga", 0.5, 0.0, 0.3458], ["Ga", 0.6667, 0.3333, 0.3458], ["Ga", 0.8333, 0.6667, 0.3458], ["Ga", 0.8333, 0.1667, 0.3458], ["N", 0.1667, 0.6667, 0.3333], ["N", 0.3333, 1.0, 0.3333], ["N", 0.1667, 0.1667, 0.3333], ["N", 0.3333, 0.5, 0.3333], ["N", 0.5, 0.8333, 0.3333], ["N", 0.5, 0.3333, 0.3333], ["N", 0.6667, 0.6667, 0.3333], ["N", 0.8333, 1.0, 0.3333], ["N", 0.6667, 0.1667, 0.3333], ["N", 0.8333, 0.5, 0.3333], ["N", 0.0, 0.8333, 0.3333], ["N", 1.0, 0.3333, 0.3333], ["H", 0.3333, 1.0, 0.3133], ["H", 0.1667, 0.1667, 0.3133], ["H", 0.3333, 0.5, 0.3133], ["H", 0.5, 0.8333, 0.3133], ["H", 0.6667, 0.6667, 0.3133], ["H", 0.6667, 0.1667, 0.3133], ["H", 0.8333, 0.5, 0.3133], ["H", 0.0, 0.8333, 0.3133], ["H", 1.0, 0.3333, 0.3133], ["Ga", 0.9804, 0.4877, 0.0008], ["Ga", 0.1689, 0.8308, 0.9992], ["Ga", 0.0013, 0.0009, 0.9993], ["Ga", 0.1672, 0.3318, 0.9992], ["Ga", 0.3281, 0.6616, 0.9994], ["Ga", 0.3345, 0.1608, 0.0012], ["Ga", 0.495, 0.4962, 0.9996], ["Ga", 0.6614, 0.8358, 0.9981], ["Ga", 0.4983, 0.0014, 0.0019], ["Ga", 0.685, 0.3402, 0.0008], ["Ga", 0.8349, 0.6725, 0.0016], ["Ga", 0.8302, 0.1663, 0.9967], ["N", 0.1574, 0.6571, 0.0111], ["N", 0.3303, 0.9945, 0.0139], ["N", 0.1688, 0.1663, 0.0126], ["N", 0.3316, 0.4977, 0.0125], ["N", 0.495, 0.8303, 0.0121], ["N", 0.5071, 0.3332, 0.0109], ["N", 0.662, 0.6682, 0.0112], ["N", 0.8308, 0.9995, 0.0113], ["N", 0.6695, 0.1671, 0.0128], ["N", 0.8324, 0.5106, 0.0158], ["N", 0.005, 0.8368, 0.0123], ["N", 0.998, 0.3286, 0.0115], ["Ga", 0.1651, 0.6653, 0.0501], ["Ga", 0.3325, 0.9989, 0.0514], ["Ga", 0.1663, 0.1664, 0.0505], ["Ga", 0.3327, 0.4995, 0.0506], ["Ga", 0.4997, 0.8325, 0.0504], ["Ga", 0.5017, 0.3338, 0.0502], ["Ga", 0.6658, 0.6673, 0.0502], ["Ga", 0.8328, 0.0003, 0.0498], ["Ga", 0.6681, 0.1669, 0.0508], ["Ga", 0.8334, 0.5015, 0.0525], ["Ga", 0.0014, 0.8344, 0.0505], ["Ga", 0.9995, 0.3317, 0.0501], ["N", 0.0, 0.5, 0.0634], ["N", 0.1667, 0.8333, 0.0634], ["N", 0.0, 0.0, 0.0634], ["N", 0.1667, 0.3333, 0.0634], ["N", 0.3333, 0.6667, 0.0634], ["N", 0.3333, 0.1667, 0.0634], ["N", 0.5, 0.5, 0.0634], ["N", 0.6667, 0.8333, 0.0634], ["N", 0.5, 0.0, 0.0634], ["N", 0.6667, 0.3333, 0.0634], ["N", 0.8333, 0.6667, 0.0634], ["N", 0.8333, 0.1667, 0.0634], ["Ga", 0.0, 0.5, 0.1017], ["Ga", 0.1667, 0.8333, 0.1017], ["Ga", 0.0, 0.0, 0.1017], ["Ga", 0.1667, 0.3333, 0.1017], ["Ga", 0.3333, 0.6667, 0.1017], ["Ga", 0.3333, 0.1667, 0.1017], ["Ga", 0.5, 0.5, 0.1017], ["Ga", 0.6667, 0.8333, 0.1017], ["Ga", 0.5, 0.0, 0.1017], ["Ga", 0.6667, 0.3333, 0.1017], ["Ga", 0.8333, 0.6667, 0.1017], ["Ga", 0.8333, 0.1667, 0.1017], ["N", 0.1667, 0.6667, 0.1142], ["N", 0.3333, 1.0, 0.1142], ["N", 0.1667, 0.1667, 0.1142], ["N", 0.3333, 0.5, 0.1142], ["N", 0.5, 0.8333, 0.1142], ["N", 0.5, 0.3333, 0.1142], ["N", 0.6667, 0.6667, 0.1142], ["N", 0.8333, 1.0, 0.1142], ["N", 0.6667, 0.1667, 0.1142], ["N", 0.8333, 0.5, 0.1142], ["N", 0.0, 0.8333, 0.1142], ["N", 1.0, 0.3333, 0.1142], ["Ga", 0.1667, 0.6667, 0.1525], ["Ga", 0.3333, 1.0, 0.1525], ["Ga", 0.1667, 0.1667, 0.1525], ["Ga", 0.3333, 0.5, 0.1525], ["Ga", 0.5, 0.8333, 0.1525], ["Ga", 0.5, 0.3333, 0.1525], ["Ga", 0.6667, 0.6667, 0.1525], ["Ga", 0.8333, 1.0, 0.1525], ["Ga", 0.6667, 0.1667, 0.1525], ["Ga", 0.8333, 0.5, 0.1525], ["Ga", 0.0, 0.8333, 0.1525], ["Ga", 1.0, 0.3333, 0.1525], ["N", 0.0, 0.5, 0.165], ["N", 0.1667, 0.8333, 0.165], ["N", 0.0, 0.0, 0.165], ["N", 0.1667, 0.3333, 0.165], ["N", 0.3333, 0.6667, 0.165], ["N", 0.3333, 0.1667, 0.165], ["N", 0.5, 0.5, 0.165], ["N", 0.6667, 0.8333, 0.165], ["N", 0.5, 0.0, 0.165], ["N", 0.6667, 0.3333, 0.165], ["N", 0.8333, 0.6667, 0.165], ["N", 0.8333, 0.1667, 0.165], ["Ga", 0.0, 0.5, 0.2033], ["Ga", 0.1667, 0.8333, 0.2033], ["Ga", 0.0, 0.0, 0.2033], ["Ga", 0.1667, 0.3333, 0.2033], ["Ga", 0.3333, 0.6667, 0.2033], ["Ga", 0.3333, 0.1667, 0.2033], ["Ga", 0.5, 0.5, 0.2033], ["Ga", 0.6667, 0.8333, 0.2033], ["Ga", 0.5, 0.0, 0.2033], ["Ga", 0.6667, 0.3333, 0.2033], ["Ga", 0.8333, 0.6667, 0.2033], ["Ga", 0.8333, 0.1667, 0.2033], ["N", 0.1667, 0.6667, 0.2159], ["N", 0.3333, 1.0, 0.2159], ["N", 0.1667, 0.1667, 0.2159], ["N", 0.3333, 0.5, 0.2159], ["N", 0.5, 0.8333, 0.2159], ["N", 0.5, 0.3333, 0.2159], ["N", 0.6667, 0.6667, 0.2159], ["N", 0.8333, 1.0, 0.2159], ["N", 0.6667, 0.1667, 0.2159], ["N", 0.8333, 0.5, 0.2159], ["N", 0.0, 0.8333, 0.2159], ["N", 1.0, 0.3333, 0.2159], ["H", 0.3333, 1.0, 0.2358], ["H", 0.1667, 0.1667, 0.2358], ["H", 0.3333, 0.5, 0.2358], ["H", 0.5, 0.8333, 0.2358], ["H", 0.6667, 0.6667, 0.2358], ["H", 0.6667, 0.1667, 0.2358], ["H", 0.8333, 0.5, 0.2358], ["H", 0.0, 0.8333, 0.2358], ["H", 1.0, 0.3333, 0.2358], ["Zn", 0.828, 0.6696, 0.849], ["Zn", 0.8678, 0.9984, 0.655], ["Zn", 0.846, 0.4095, 0.7074], ["O", 0.1911, 0.8273, 0.9627], ["Hf", 0.1529, 0.162, 0.6104], ["O", 0.0536, 0.4011, 0.8733], ["O", 0.1678, 0.3365, 0.5876], ["O", 0.2001, 0.8631, 0.9142], ["Zn", 0.7389, 0.8259, 0.8954], ["O", 0.1652, 0.8401, 0.5854], ["Zn", 0.6858, 0.0872, 0.7006], ["O", 0.6498, 0.843, 0.9606], ["Zn", 0.1908, 0.3367, 0.7494], ["Zn", 0.2516, 0.0241, 0.8386], ["O", 0.5062, 0.1699, 0.629], ["O", 0.0159, 0.0014, 0.6797], ["Zn", 0.0853, 0.4157, 0.671], ["Zn", 0.1934, 0.1549, 0.8896], ["O", 0.3604, 0.4986, 0.7437], ["Zn", 0.5808, 0.1688, 0.8147], ["O", 0.5507, 0.1277, 0.9211], ["O", 0.0762, 0.1477, 0.7391], ["O", 0.7496, 0.0026, 0.9068], ["O", 0.0009, 0.6736, 0.6308], ["O", 0.9962, 0.1613, 0.6305], ["Zn", 0.0518, 0.8401, 0.8893], ["O", 0.6588, 0.337, 0.5852], ["O", 0.612, 0.4105, 0.8776], ["Zn", 0.8591, 0.5122, 0.6066], ["Zn", 0.3296, 0.8638, 0.7962], ["O", 0.0372, 0.372, 0.757], ["Zn", 0.1783, 0.9875, 0.6662], ["O", 0.8288, 0.6621, 0.5869], ["Zn", 0.6541, 0.5189, 0.673], ["Zn", 0.5017, 0.8384, 0.6062], ["O", 0.5381, 0.8407, 0.7398], ["O", 0.0578, 0.1888, 0.9106], ["Zn", 0.4018, 0.6136, 0.6574], ["Zn", 0.9204, 0.9722, 0.8398], ["O", 0.332, 0.323, 0.6289], ["Zn", 0.1832, 0.6995, 0.6443], ["Zn", 0.674, 0.3076, 0.7519], ["O", 0.9212, 0.6326, 0.8778], ["Zn", 0.6748, 0.1652, 0.6038], ["O", 0.6532, 0.5028, 0.6318], ["O", 0.1732, 0.0088, 0.6284], ["O", 0.9897, 0.405, 0.8079], ["Zn", 0.66, 0.5604, 0.9491], ["O", 0.5028, 0.0116, 0.6839], ["O", 0.0069, 0.0096, 0.5856], ["O", 0.8387, 0.6843, 0.9651], ["Zn", 0.8287, 0.4457, 0.8129], ["O", 0.6692, 0.8235, 0.5846], ["O", 0.3343, 0.1809, 0.5861], ["Zn", 0.0066, 0.8349, 0.6103], ["O", 0.3199, 0.6468, 0.9636], ["Zn", 0.003, 0.162, 0.9484], ["O", 0.6996, 0.445, 0.9276], ["O", 0.7558, 0.2864, 0.8392], ["Zn", 0.1206, 0.5203, 0.7823], ["Zn", 0.1352, 0.1529, 0.7034], ["Zn", 0.9287, 0.197, 0.733], ["O", 0.8191, 0.6733, 0.6907], ["Zn", 0.4919, 0.1778, 0.6983], ["O", 0.3545, 0.8532, 0.63], ["O", 0.3364, 0.6674, 0.5852], ["Hf", 0.2419, 0.6974, 0.9329], ["O", 0.8278, 0.3082, 0.9022], ["Zn", 0.7209, 0.3234, 0.8729], ["Zn", 0.8205, 0.0007, 0.6037], ["O", 0.4321, 0.8621, 0.9272], ["O", 0.2086, 0.5343, 0.642], ["Zn", 0.2419, 0.4441, 0.8858], ["Zn", 0.7535, 0.5923, 0.9008], ["Zn", 0.0108, 0.753, 0.9416], ["O", 0.8578, 0.8301, 0.7393], ["Zn", 0.8672, 0.8722, 0.7023], ["Zn", 0.9632, 0.6703, 0.6697], ["O", 0.3872, 0.6912, 0.6915], ["O", 0.4748, 0.482, 0.9625], ["Zn", 0.8421, 0.3992, 0.9378], ["Zn", 0.172, 0.6751, 0.5953], ["Zn", 0.3343, 0.5082, 0.6055], ["Zn", 0.4598, 0.6332, 0.9389], ["O", 0.8164, 0.1383, 0.9596], ["O", 0.7903, 0.8086, 0.8603], ["Hf", 0.6292, 0.0063, 0.9389], ["Zn", 0.7806, 0.3509, 0.6571], ["O", 0.5091, 0.4988, 0.5866], ["Zn", 0.822, 0.6526, 0.7319], ["Zn", 0.0006, 0.809, 0.8057], ["Zn", 0.5244, 0.0163, 0.6464], ["Hf", 0.9061, 0.1832, 0.8907], ["O", 0.513, 0.0064, 0.7924], ["O", 0.2785, 0.6898, 0.7798], ["O", 0.5036, 0.023, 0.9667], ["O", 0.3351, 0.1869, 0.9169], ["O", 0.2934, 0.5782, 0.9117], ["Zn", 0.8235, 0.8483, 0.9478], ["Zn", 0.8738, 0.2578, 0.782], ["Zn", 0.9849, 0.3211, 0.6059], ["O", 0.8567, 0.6257, 0.8151], ["Zn", 0.3538, 0.5031, 0.7068], ["O", 0.0247, 0.5785, 0.9279], ["Zn", 0.445, 0.3199, 0.8568], ["O", 0.9134, 0.1298, 0.8542], ["Zn", 0.3329, 0.9937, 0.6064], ["O", 0.9008, 0.8018, 0.9156], ["O", 0.5032, 0.668, 0.6259], ["Zn", 0.9942, 0.5168, 0.8908], ["O", 0.8328, 0.8432, 0.6291], ["O", 0.835, 0.3882, 0.9745], ["O", 0.0094, 0.4998, 0.5853], ["O", 0.4348, 0.1765, 0.8351], ["O", 0.1685, 0.3161, 0.9633], ["O", 0.4999, 0.0034, 0.5853], ["O", 0.7406, 0.9399, 0.6883], ["O", 0.7164, 0.2996, 0.7871], ["O", 0.6195, 0.6594, 0.9172], ["Zn", 0.5378, 0.2932, 0.9113], ["Hf", 0.5078, 0.3278, 0.6101], ["Zn", 0.3345, 0.3181, 0.6667], ["O", 0.9452, 0.9457, 0.8027], ["O", 0.807, 0.0844, 0.7631], ["O", 0.2886, 0.3263, 0.8683], ["O", 0.4764, 0.5068, 0.6786], ["Zn", 0.5977, 0.0118, 0.7592], ["O", 0.805, 0.4828, 0.7374], ["Hf", 0.6776, 0.6782, 0.6107], ["O", 0.1129, 0.9954, 0.8646], ["O", 0.3337, 0.1419, 0.9657], ["Zn", 0.9568, 0.3117, 0.8402], ["O", 0.6698, 0.0038, 0.6275], ["O", 0.8366, 0.1652, 0.5841], ["Zn", 0.3137, 0.2895, 0.9486], ["O", 0.9626, 0.4908, 0.6764], ["O", 0.661, 0.3467, 0.6837], ["Zn", 0.3355, 0.8321, 0.6883], ["Zn", 0.5734, 0.8128, 0.7049], ["O", 0.9918, 0.995, 0.9633], ["O", 0.8326, 0.3361, 0.6241], ["Zn", 0.8979, 0.9673, 0.767], ["Hf", 0.3554, 0.0195, 0.9381], ["O", 0.1884, 0.8749, 0.8142], ["O", 0.1662, 0.8098, 0.6763], ["O", 0.1902, 0.3445, 0.6887], ["O", 0.3132, 0.1587, 0.6876], ["O", 0.8659, 0.2445, 0.7027], ["Zn", 0.3989, 0.6786, 0.7552], ["O", 0.5858, 0.1467, 0.7307]]}, "definitions": "The barrier for holes is the channel's valence edge less the insulator's, and that for electrons is the insulator's conduction edge less the channel's. By our own rule, the glass's valence edge passes over one filled level for every 20 anions, which in oxides usually puts it 0.2 to 0.7 eV under the highest, and with nitrogen can put it further. Its conduction edge passes over up to as many empty levels that are spread over fewer than ten atoms.", "run_times": ["r²SCAN and HSE06 on the channel's crystal (4 atoms): 11 s on 16 vCPUs (Intel Xeon).", "melt, quench and vibrations of the glass with PET-MAD, 6 runs (134 atoms): 1,139 to 3,505 s each on 4 vCPUs (AMD EPYC, Intel Xeon).", "r²SCAN relaxation of the glass in the DFT code, 6 runs (134 atoms): 157 to 312 s each on 16 vCPUs (AMD EPYC, Intel Xeon).", "levels of the glass in the DFT code, once with HSE06 and twice with dielectric-dependent PBE0, 6 runs (134 atoms): 590 to 1,061 s each on 16 vCPUs (AMD EPYC, Intel Xeon).", "melt and quench of the insulator on the channel with PET-MAD, 10 runs (318 atoms): 1,080 to 5,037 s each on 16 vCPUs (AMD EPYC, Intel Xeon).", "r²SCAN relaxation of the stack in the DFT code, 10 runs (408 atoms): 407 to 1,133 s each on 16 vCPUs (AMD EPYC, Intel Xeon)."]}